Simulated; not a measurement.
{"title": "Electromigration barriers: the Al vacancy on CuAl(11-1)", "crystal": {"formula": "CuAl", "structure": "space group C2/m", "space group": "C2/m (12)", "r²SCAN conventional cell's edges in Å, and its angles": [11.975, 4.066, 6.854, 90.0, 124.883, 90.0]}, "face": "A bare cut whose top atoms have shifted to the lowest form that was found within its own cell, 0.03 J/m² under the relaxed ideal cut in r²SCAN. The learned potentials PET-MAD and PET-OMat proposed such forms, and DFT relaxed their lowest few. Such a form can have a whole layer shifted, or two atoms exchanged. There was no search for a wider reconstruction or for segregation. It has Al outermost. The face was chosen before that search, among relaxed ideal cuts. Of this plane's 3 cuts this was the lowest in r²SCAN, at the exact composition. Those cuts are all between whole layers. A face with only part of its top layer wasn't among them, and can be lower.", "method": "Plane-wave PAW DFT, in a periodic slab of 81 atoms, 8.5 Å thick, with its lowest layers held, about 15 Å of vacuum and a dipole correction, at the perfect crystal's lattice at 0 K, with no spin–orbit coupling or zero-point energy. The learned potential PET-MAD proposed the starting structures, and gives none of the values. Structures and vibrations are r²SCAN's, without spin, with 0.25 eV of Gaussian smearing and k-points about 0.24 Å⁻¹ apart. Energies are single points on an interpolated mesh that is twice as fine, extrapolated from 0.15 eV of smearing to none, each with a search for lower electronic and magnetic states at 0.32 Å⁻¹. PBEsol and RPBE take those structures, scaled to their own volumes of the crystal. The smooth cutoff's middle is 450 eV in r²SCAN and 360 eV in the others. The vibrations of form 2, form 3 and the saddle of hop 5 were run separately, in 20 minutes on an H100, and aren't among its listed runs.", "lab_check": "This method missed its lab check. The main method differed from 11 measured barriers of a metal's own adatom, on faces of Al, Cu, Ir, Rh and W, by 22% on average (9 too high), and gave no value for 1 more. Our limit for passing is 20%. Vacancies, formation energies and compounds' faces are unchecked.", "our_tests": "In r²SCAN, on pure metals, larger slabs moved 47 defects' easiest barriers on average by 5% of their mean size (0.29 eV at most, and 8 by over 10%), their formation energies by 10% (0.22 eV, and 22), and 39 activation energies by 4% (0.28 eV, and 7). Denser k-points moved barriers and activation energies by under 1% on average, and δD's prefactor by up to twofold. Compounds' faces weren't tested so. A search can miss a lower form or route. ", "about": "As this defect travels it carries 1 Al atom the other way. A migration barrier is the highest saddle of the lowest route found on which the defect advances without end, over the lowest form that has the same atoms, which needn't lie on that route. How much it carries depends on its number too, so the activation energy adds its formation energy, with atoms taken from or given to the bulk. That is an effective energy at 300 °C, with the chemical potentials that the bulk's single defects set at the exact composition. δD is its number per area in equilibrium, with its vibrations' entropy, times its diffusion coefficient and an atom's volume, on a terrace with no steps or thermal expansion. Neither δD nor the activation energy is given where it forms for under 0.15 eV in this slab, since a face with so cheap a defect wouldn't stay in this form. Rates are from classical harmonic transition-state theory, with the forms in equilibrium with each other, and are poor for barriers under about 0.15 eV. All methods use r²SCAN's vibrations of all the free atoms, in which any mode under 0.7 THz counts as that, but for a saddle's unstable one. Diffusion is that of a walk on the listed hops. A hop with no prefactor of its own takes that of r²SCAN's limiting one, and a form with no vibrations of its own takes the entropy of r²SCAN's lowest. The walk's count of parallel paths can be threefold off. The temperatures stand for a working chip, an accelerated test and the hottest step in making its wiring, at zero pressure. The current's force isn't calculated here. Lengths are in Å, volumes in Å³, charges in e and moments in μB. Bader charges are rough, and are left out where the program found their basins unstable. In r²SCAN the Al vacancy on (11-1) rests at 0 K as Al vacancy, Al on Cu's site and Cu on Al's site, which is 0.01 eV lower, and its barrier counts from there.", "search": {"about": "The potential tried hops of near atoms of either element into an empty site, and of two in a chain where one alone fell back. The defect had to stay within about 5 Å across, with at most three further misplaced atoms or empty sites, and no deeper than 1.6 Å. That width left out its displaced neighbours. A second search, from another seed, went on from the first. It sought no saddle over 7 eV. r²SCAN screened the likely hops by single points, and refined the lowest routes by climbing-image elastic bands.", "on the potential": {"forms": 60, "elastic bands": 185}, "in r²SCAN": {"single points": 41, "relaxations": 10, "elastic bands": 6}}, "effective formation energy of its lowest form, eV": {"r²SCAN": 0.4, "RPBE": 0.3}, "supercell": [[11.3421, 6.1904, 0.0], [-7.6274, 6.1904, 0.0], [0.0, 0.0, 23.0]], "top layers of the clean face, in r²SCAN": {"Al": {}, "Cu": {}}, "forms, with energies over each method's lowest": [{"form": 1, "energy, eV": {"r²SCAN": 0.0, "PBEsol": 0.0, "RPBE": 0.09}, "in r²SCAN": {"parts": [{"part": "Al vacancy", "site's depth under the top": 0.0, "neighbours": {"Al": "1 at 2.25, 1 at 2.57, 1 at 2.76", "Cu": "1 at 2.51, 1 at 2.56, 1 at 2.60"}, "neighbours in the perfect cell": {"Cu": "1 at 2.37, 1 at 2.51, 1 at 2.57, 1 at 2.70", "Al": "1 at 2.61, 1 at 2.67"}}, {"part": "Al on Cu's site", "site's depth under the top": 0.4, "neighbours": {"Cu": "1 at 2.49, 1 at 2.54, 1 at 2.60, 1 at 2.63", "Al": "1 at 2.63, 1 at 2.70"}}, {"part": "Cu on Al's site", "site's depth under the top": 1.0, "neighbours": {"Cu": "1 at 2.43, 1 at 2.47, 1 at 2.54, 1 at 2.57", "Al": "1 at 2.48, 2 at 2.54, 2 at 2.59"}}], "the parts' distances from each other, from an antisite's lattice site": [2.37, 4.13, 2.47], "structure": {"elements, in order": "Al15Cu15Al23Cu27", "positions": [[0.1046, 0.1257, 6.5619], [2.5605, 5.5858, 7.631], [0.5877, 2.6338, 7.8976], [3.3333, 2.1975, 8.7229], [0.0563, 5.4359, 8.9895], [-1.1997, 6.3161, 6.5619], [8.8837, 5.5858, 7.631], [-0.7166, 8.8242, 7.8976], [2.029, 8.3879, 8.7229], [6.3795, 5.4359, 8.9895], [5.1235, 6.3161, 6.5619], [-3.7627, 5.5858, 7.631], [5.6066, 8.8242, 7.8976], [8.3522, 8.3879, 8.7229], [-6.2669, 5.4359, 8.9895], [0.5815, 4.7362, 6.5], [2.614, 3.2209, 6.5619], [-2.9808, 7.896, 6.6237], [4.6936, 4.0899, 7.7394], [-2.0768, 6.9318, 8.881], [6.9047, 4.7362, 6.5], [1.3097, 9.4113, 6.5619], [3.3423, 7.896, 6.6237], [3.3893, 10.2803, 7.7394], [4.2463, 6.9318, 8.881], [-5.7417, 4.7362, 6.5], [-3.7092, 3.2209, 6.5619], [-1.6766, 1.7056, 6.6237], [-1.6296, 4.0899, 7.7394], [-0.7726, 0.7414, 8.881], [3.8163, 4.6748, 10.0243], [1.2145, 3.8896, 11.1901], [-2.0626, 7.1815, 11.4034], [-5.5665, 6.7505, 12.2032], [5.0216, 3.7541, 12.5617], [2.5912, 3.0868, 13.8071], [3.5812, 12.2147, 13.9051], [2.5204, 10.8809, 10.0719], [-0.0479, 10.0839, 11.1722], [4.2885, 7.1686, 11.3928], [0.7815, 6.7272, 12.1862], [3.74, 9.9237, 12.4853], [1.3289, 9.3019, 13.7145], [-1.3546, 6.0125, 14.0207], [7.1114, 6.8487, 14.7461], [-2.513, 4.686, 10.0481], [6.2414, 10.0998, 11.1954], [-0.7619, 0.9947, 11.3838], [7.0292, 6.6977, 12.1219], [-1.2897, 3.744, 12.4875], [-3.6672, 3.1529, 13.8852], [2.813, 5.5784, 14.7887], [-3.7325, 5.5689, 15.0142], [-0.7416, 3.1008, 9.9554], [1.2974, 1.5869, 10.0605], [-4.2806, 6.2926, 10.1172], [3.3668, 2.4975, 11.2347], [2.9385, 5.2275, 12.28], [0.3479, 2.169, 13.3759], [9.2498, 7.5672, 13.4576], [0.7143, 4.6784, 13.6051], [-5.5845, 7.0017, 14.6052], [5.5955, 3.095, 9.9654], [-0.0072, 7.7734, 10.0693], [2.0457, 6.2799, 10.0789], [2.0801, 8.6469, 11.2036], [9.278, 5.2687, 12.4438], [-0.8889, 8.3608, 13.333], [-3.3261, 7.5805, 13.5033], [7.0785, 4.6658, 13.556], [0.8769, 7.0222, 14.581], [4.2876, 9.2936, 9.9644], [6.3202, 7.7912, 10.0289], [8.3738, 6.2818, 10.1074], [-2.9864, 2.483, 11.2468], [-3.3577, 5.2504, 12.3518], [5.4781, 8.3862, 13.3658], [3.0564, 7.6308, 13.4678], [-5.6324, 4.6781, 13.6164], [5.0046, 6.0124, 13.592]]}}}, {"form": 2, "energy, eV": {"r²SCAN": 0.01, "PBEsol": 0.05, "RPBE": 0.0}, "in r²SCAN": {"parts": [{"part": "Al vacancy", "site's depth under the top": 0.0}], "its vibrations' entropy over form 1's, in k": -0.5, "its share of these defects at 300 °C": 0.31}}, {"form": 3, "energy, eV": {"r²SCAN": 0.15, "PBEsol": 0.17, "RPBE": 0.23}, "in r²SCAN": {"parts": [{"part": "Cu vacancy", "site's depth under the top": 0.4}, {"part": "Cu on Al's site", "site's depth under the top": 1.0}], "the parts' distances from each other, from an antisite's lattice site": [2.47], "its vibrations' entropy over form 1's, in k": 0.7, "its share of these defects at 300 °C": 0.06}}, {"form": 4, "energy, eV": {"r²SCAN": 0.18, "PBEsol": 0.25, "RPBE": 0.18}, "in r²SCAN": {"parts": [{"part": "Cu vacancy", "site's depth under the top": 0.4}, {"part": "Cu on Al's site", "site's depth under the top": 0.0}], "the parts' distances from each other, from an antisite's lattice site": [2.37]}}, {"form": 5, "energy, eV": {"r²SCAN": 0.18, "PBEsol": 0.22, "RPBE": 0.27}, "in r²SCAN": {"parts": [{"part": "Cu vacancy", "site's depth under the top": 0.4}, {"part": "Cu on Al's site", "site's depth under the top": 1.0}], "the parts' distances from each other, from an antisite's lattice site": [4.32]}}, {"form": 6, "energy, eV": {"r²SCAN": 0.26, "PBEsol": 0.26, "RPBE": 0.33}, "in r²SCAN": {"parts": [{"part": "Al vacancy", "site's depth under the top": 0.0}, {"part": "Al on Cu's site", "site's depth under the top": 0.4}, {"part": "Cu on Al's site", "site's depth under the top": 1.1}], "the parts' distances from each other, from an antisite's lattice site": [2.37, 4.14, 2.46]}}, {"form": 7, "energy, eV": {"r²SCAN": 0.33, "PBEsol": 0.36, "RPBE": 0.4}, "in r²SCAN": {"parts": [{"part": "Cu vacancy", "site's depth under the top": 0.4}, {"part": "Cu on Al's site", "site's depth under the top": 1.1}], "the parts' distances from each other, from an antisite's lattice site": [2.46]}}, {"form": 8, "energy, eV": {"r²SCAN": 0.53, "PBEsol": 0.57, "RPBE": 0.51}, "in r²SCAN": {"parts": [{"part": "Cu vacancy", "site's depth under the top": 0.4}, {"part": "Al on Cu's site", "site's depth under the top": 1.5}, {"part": "Cu on Al's site", "site's depth under the top": 1.1}, {"part": "Cu on Al's site", "site's depth under the top": 0.0}], "the parts' distances from each other, from an antisite's lattice site": [2.53, 2.46, 2.37, 2.44, 2.57, 4.14], "other atoms far off any site, with that distance": [["Al", 0.81]]}}, {"form": 9, "energy, eV": {"r²SCAN": 1.15, "PBEsol": 1.18, "RPBE": 1.02}, "in r²SCAN": {"parts": [{"part": "Cu vacancy", "site's depth under the top": 1.5}, {"part": "Al on Cu's site", "site's depth under the top": 0.4}, {"part": "Cu on Al's site", "site's depth under the top": 1.1}, {"part": "Cu on Al's site", "site's depth under the top": 0.0}], "the parts' distances from each other, from an antisite's lattice site": [2.53, 2.44, 2.57, 2.46, 2.37, 4.14]}}, {"form": 10, "energy, eV": {"r²SCAN": 1.42, "PBEsol": 1.47, "RPBE": 1.17}, "in r²SCAN": {"parts": [{"part": "Al vacancy", "site's depth under the top": 1.1}, {"part": "Al on Cu's site", "site's depth under the top": 1.5}, {"part": "Cu on Al's site", "site's depth under the top": 0.0}], "the parts' distances from each other, from an antisite's lattice site": [2.44, 4.14, 2.57]}}], "hops, with energies likewise": [{"hop": 1, "from form": 6, "to form": 7, "moves": ["Al goes 1.8 Å, from Cu's site to Al's site"], "saddle, eV": {"r²SCAN": 0.42, "PBEsol": 0.4, "RPBE": 0.48}}, {"hop": 2, "from form": 7, "to form": 2, "moves": ["Cu goes 2.61 Å, from Al's site to Cu's site", "Al goes 2.53 Å, from Al's site to Al's site"], "saddle, eV": {"r²SCAN": 1.1, "PBEsol": 1.07, "RPBE": 1.0}}, {"hop": 3, "from form": 8, "to form": 9, "moves": ["Al goes 2.5 Å, from Cu's site to Cu's site"], "saddle, eV": {"r²SCAN": 1.24, "PBEsol": 1.22, "RPBE": 1.09}}, {"hop": 4, "from form": 9, "to form": 6, "moves": ["Cu goes 2.47 Å, from Al's site to Cu's site"], "saddle, eV": {"r²SCAN": 1.28, "PBEsol": 1.3, "RPBE": 1.16}}, {"hop": 5, "from form": 10, "to form": 8, "moves": ["Cu goes 2.66 Å, from Cu's site to Al's site"], "saddle, eV": {"r²SCAN": 1.56, "PBEsol": 1.57, "RPBE": 1.34}, "r²SCAN Vineyard prefactor from form 1, THz": 88.0}, {"hop": 6, "from form": 2, "to form": 10, "moves": ["Cu goes 2.48 Å, from Cu's site to Al's site", "Al goes 2.18 Å, from Al's site to Cu's site"], "saddle, eV": {"r²SCAN": 1.68, "PBEsol": 1.62, "RPBE": 1.39}, "r²SCAN Vineyard prefactor from form 1, THz": 370.0}], "directions": {"along [1-10]": {"note": "In r²SCAN the lowest routes run no nearer than 78° to this direction, and count by their component. To go straight that way takes a higher hop.", "the hops in one period of r²SCAN's route, each in some orientation and sense": [6, 5, 3, 4, 1, 2], "limiting hop": {"r²SCAN": 6, "PBEsol": 6, "RPBE": 6}, "migration barrier, eV": {"r²SCAN": 1.68, "PBEsol": 1.62, "RPBE": 1.39, "spread": "0.29 eV, or 19% of their mean size"}, "each method's limiting saddle over the plain Al vacancy on (11-1), eV": {"r²SCAN": 1.67, "PBEsol": 1.57, "RPBE": 1.39}, "activation energy, with its formation, eV": {"r²SCAN": 2.08, "PBEsol": 1.97, "RPBE": 1.69, "spread": "0.39 eV, or 21% of their mean size"}, "rates": {"r²SCAN unstable mode, i THz": 2.0, "r²SCAN Vineyard prefactor from form 1, in the fixed cell, THz": 370.0, "prefactor in a method with another limiting hop or lowest form, from r²SCAN's vibrations of those, as used, THz": {"RPBE": 630.0}, "log10 of the passages over one such saddle each way, per second, over the number of defects in the lowest form": {"100 °C": {"r²SCAN": -8.1, "PBEsol": -7.4, "RPBE": -4.0, "spread": 4.1}, "300 °C": {"r²SCAN": -0.2, "PBEsol": 0.3, "RPBE": 2.6, "spread": 2.8}, "400 °C": {"r²SCAN": 2.0, "PBEsol": 2.4, "RPBE": 4.4, "spread": 2.4}}}, "log10 of the defect's own diffusion coefficient at 300 °C, in cm²/s": {"r²SCAN": -16.3, "PBEsol": -16.0, "RPBE": -13.7}, "log10 of δD, in cm³/s": {"100 °C": {"r²SCAN": -37.3, "PBEsol": -36.0, "RPBE": -32.2, "spread": 5.1}, "300 °C": {"r²SCAN": -27.6, "PBEsol": -26.8, "RPBE": -24.4, "spread": 3.2}, "400 °C": {"r²SCAN": -24.9, "PBEsol": -24.3, "RPBE": -22.2, "spread": 2.7}}, "limiting saddle, in r²SCAN": {"moving atoms": [{"element": "Cu", "off the straight line": 0.13, "neighbours": {"Cu": "1 at 2.35, 1 at 2.40, 1 at 2.51", "Al": "1 at 2.40, 1 at 2.58, 1 at 2.75, 1 at 2.89"}, "Bader charge": -0.58}, {"element": "Al", "off the straight line": 0.36, "neighbours": {"Cu": "1 at 2.43, 1 at 2.58, 1 at 2.73, 1 at 2.76", "Al": "1 at 2.66, 1 at 3.00, 1 at 3.06"}, "Bader charge": 0.76}], "structure": {"elements, in order": "Al15Cu15Al23Cu27", "positions": [[0.1046, 0.1257, 6.5619], [2.5605, 5.5858, 7.631], [0.5877, 2.6338, 7.8976], [3.3333, 2.1975, 8.7229], [0.0563, 5.4359, 8.9895], [-1.1997, 6.3161, 6.5619], [8.8837, 5.5858, 7.631], [-0.7166, 8.8242, 7.8976], [2.029, 8.3879, 8.7229], [6.3795, 5.4359, 8.9895], [5.1235, 6.3161, 6.5619], [-3.7627, 5.5858, 7.631], [5.6066, 8.8242, 7.8976], [8.3522, 8.3879, 8.7229], [-6.2669, 5.4359, 8.9895], [0.5815, 4.7362, 6.5], [2.614, 3.2209, 6.5619], [-2.9808, 7.896, 6.6237], [4.6936, 4.0899, 7.7394], [-2.0768, 6.9318, 8.881], [6.9047, 4.7362, 6.5], [1.3097, 9.4113, 6.5619], [3.3423, 7.896, 6.6237], [3.3893, 10.2803, 7.7394], [4.2463, 6.9318, 8.881], [-5.7417, 4.7362, 6.5], [-3.7092, 3.2209, 6.5619], [-1.6766, 1.7056, 6.6237], [-1.6296, 4.0899, 7.7394], [-0.7726, 0.7414, 8.881], [3.8505, 4.6942, 10.0129], [1.2002, 3.9041, 11.1753], [-2.1175, 7.1589, 11.3475], [-5.5485, 6.6912, 12.1965], [5.1102, 3.6441, 12.4684], [2.6611, 3.1928, 13.8838], [3.685, 12.1925, 14.0414], [2.4911, 10.8744, 9.9953], [-0.0698, 10.2032, 11.0384], [4.1545, 7.2356, 11.4945], [1.0389, 6.6582, 12.2795], [3.8609, 10.0951, 12.3136], [2.5357, 8.5749, 14.0437], [-1.3289, 6.0748, 13.8157], [8.9954, 5.0961, 14.8428], [-2.4787, 4.6873, 10.0502], [6.303, 10.0922, 11.1387], [-0.738, 0.9569, 11.4083], [7.0115, 6.7935, 12.2025], [-1.2892, 3.6682, 12.5537], [-3.745, 3.0076, 13.8493], [4.9612, 5.9254, 13.9099], [-3.6451, 5.5108, 14.9466], [-0.7399, 3.0769, 9.9652], [1.299, 1.5745, 10.0729], [-4.2819, 6.2777, 10.0978], [3.3347, 2.516, 11.2515], [3.0574, 5.0896, 12.2725], [0.4492, 2.1556, 13.3635], [9.3244, 7.4892, 13.4967], [0.7053, 4.6442, 13.5938], [-5.4565, 7.0384, 14.601], [5.5878, 3.0744, 9.9389], [0.0057, 7.7746, 10.1396], [2.0629, 6.2938, 10.0945], [2.0101, 8.756, 11.3354], [9.3039, 5.1846, 12.3082], [-0.5176, 8.4403, 12.8162], [-3.2973, 7.6036, 13.4881], [7.0524, 4.6421, 13.4844], [0.6089, 7.2228, 14.6449], [4.2899, 9.2848, 9.9515], [6.2949, 7.7732, 10.0532], [8.357, 6.3084, 10.1162], [-2.9646, 2.4735, 11.236], [-3.3291, 5.214, 12.355], [5.2157, 8.345, 13.5664], [2.6183, 6.0249, 14.443], [-5.5627, 4.6541, 13.6078], [7.1834, 6.8378, 14.5972]]}}}, "across [1-10]": {"note": "In r²SCAN the lowest routes run no nearer than 12° to this direction, and count by their component. To go straight that way takes a higher hop.", "the hops in one period of r²SCAN's route, each in some orientation and sense": [6, 5, 3, 4, 1, 2], "limiting hop": {"r²SCAN": 6, "PBEsol": 6, "RPBE": 6}, "energies and rates": "the same as along [1-10]", "log10 of the defect's own diffusion coefficient at 300 °C, in cm²/s": {"r²SCAN": -15.0, "PBEsol": -14.6, "RPBE": -12.4}, "log10 of δD, in cm³/s": {"100 °C": {"r²SCAN": -36.0, "PBEsol": -34.6, "RPBE": -30.9, "spread": 5.1}, "300 °C": {"r²SCAN": -26.2, "PBEsol": -25.5, "RPBE": -23.0, "spread": 3.2}, "400 °C": {"r²SCAN": -23.6, "PBEsol": -23.0, "RPBE": -20.9, "spread": 2.7}}}}, "for reference, copper's vacancy on (111), calculated alike": {"migration barrier, eV": {"r²SCAN": 0.74, "PBEsol": 0.75, "RPBE": 0.63}, "activation energy, with its formation, eV": {"r²SCAN": 1.61, "PBEsol": 1.68, "RPBE": 1.35}}, "doubts": ["Some of these results are doubtful; see the notes after them."], "notes_on_the_results": {"doubts": ["We chose this cut among ideal ones. ", "In r²SCAN the Al adatom on (11-1) forms for under 0.15 eV, so in equilibrium this face wouldn't stay in this form.", "In r²SCAN the Cu vacancy on (11-1) forms for under 0.15 eV, so in equilibrium this face wouldn't stay in this form."]}, "run_times": ["r²SCAN relaxation of the crystal, and its stresses in each functional, in the DFT code (10 atoms): 344 s on 16 vCPUs (AMD EPYC).", "r²SCAN relaxation of the clean face in the DFT code (27 atoms): 41 s on 16 vCPUs (Intel Xeon).", "r²SCAN relaxation, 12 runs (80 to 81 atoms): 9 to 18 s each on one H100.", "r²SCAN single point, with a search for lower electronic states, in the DFT code, 17 runs (80 to 81 atoms): 20 to 34 s each on one H100.", "PBEsol single point, with a search for lower electronic states, in the DFT code, 17 runs (80 to 81 atoms): 12 to 28 s each on one H100.", "RPBE single point, with a search for lower electronic states, in the DFT code, 17 runs (80 to 81 atoms): 13 to 20 s each on one H100.", "r²SCAN vibrations in the DFT code (81 atoms): 135 s on one H100.", "search for forms and paths on a learned potential (80 atoms): 1,488 s on 16 vCPUs (AMD EPYC).", "r²SCAN single points on proposed structures in the DFT code, 8 runs (80 atoms): 12 to 14 s each on one H100.", "r²SCAN climbing-image elastic band in the DFT code, 6 runs (80 atoms): 24 to 30 s each on one H100.", "r²SCAN vibrations, for some of the atoms, in the DFT code, 8 runs (80 atoms): 86 to 112 s each on one H100.", "search for forms and paths on a learned potential (80 atoms): 1,262 s on 32 vCPUs (AMD EPYC)."]}